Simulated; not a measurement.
{"formula": "MgFe6Ge6", "space_group": "P6/mmm", "property": "orbital make-up of the electronic states", "method": {"name": "r²SCAN, with Löwdin's projections of the states", "program": "our DFT code", "known_error": "In our tests on 61 crystals, our DFT code and VASP agreed within 0.05 eV on a centre and 1 point on a share nine times in ten, but another choice of orbitals often changes a share by 10 to 60% of itself, and typically moves a centre by 0.1 eV, or by 0.3 for an early metal's d and 0.7 for a metal's p."}, "notes": ["Our DFT code projects the states on free atoms' orbitals, made orthogonal by Löwdin's method, and our own script averages over energy, so counts and shares are approximate.", "A shell's centre is the mean energy of the middle 80% of its filled states, over all its element's atoms, and its marks are the means around their 10% and 90% points. Its count includes its share of the bonds, so a formally empty shell has one too.", "Energies are from the Fermi level, and states are counted down to −12 eV, or −17 for Ge 4s and Ge 4p. A shell may have gaps between its marks, so its centre is a mean and needn't be a level. Weight in a distant band can pull a mark far out, and the centre too.", "Densities of states are of both spins, and are converged to about 5%, except beside narrow peaks and in dips. Those at the Fermi level are averaged over about 0.1 eV, so beside a steep edge they take in its tail.", "The rest of the states lies in shells that aren't named, such as most elements' outer s, or in no orbital, as between the atoms. Most metals' empty p shells aren't projected on, so their neighbours' counts and shares take in part of that weight.", "The remaining notes are on the crystal's structure and ground state.", "r²SCAN puts the magnetic metals Cr, Fe and Co too low in energy beside many of their compounds, so one that has been made can seem unstable, most of all where that element is among its competing phases.", "r²SCAN can give a metal moments that are too large, or that the real one lacks, and can choose the wrong order."], "structure": {"cell": {"a": 5.065, "c": 8.099}, "sites": [["Mg", "1a", 0, 0, 0], ["Fe", "6i", 0.5, 0, 0.2489], ["Ge", "2c", "1/3", "2/3", 0], ["Ge", "2d", "1/3", "2/3", 0.5], ["Ge", "2e", 0, 0, 0.3407]], "relaxed_in": "r²SCAN", "starting_structure": "a measured one from the Crystallography Open Database"}, "values": {"filled_shells": {"Fe 3d": {"electrons_per_atom": 6.8, "centre_eV": -2.95, "lower_mark_eV": -5.1, "upper_mark_eV": -1.0}, "Ge 4s": {"electrons_per_atom": 1.5, "centre_eV": -9.36, "lower_mark_eV": -12.1, "upper_mark_eV": -4.1}, "Ge 4p": {"electrons_per_atom": 3.1, "centre_eV": -4.19, "lower_mark_eV": -8.5, "upper_mark_eV": -1.2}}, "states_at_the_fermi_level_per_eV_per_atom": 0.25, "mean_states_per_eV_per_atom_in_ranges_from_the_fermi_level": {"−1.5 to 0 eV": 0.51, "−0.3 to 0 eV": 0.34, "0 to 0.3 eV": 0.27, "0 to 1.5 eV": 0.71}, "shares_at_the_fermi_level_percent": {"Fe 3d": 68, "Ge 4p": 20, "Ge 4s": 5, "the rest": 7}, "states_at_the_fermi_level_per_eV_per_atom_of_its_element": {"Fe 3d": 0.37, "Ge 4s": 0.025, "Ge 4p": 0.11}}, "ground_state": {"method": "r²SCAN", "program": "our DFT code", "energy_above_hull_meV_per_atom": 25, "magnetic_order": "antiferromagnetic"}, "notes_on_the_results": {"notes": ["Within 1.5 eV of the Fermi level the density of states, per eV and atom and averaged over about 0.1 eV, is highest (1.38) at +1.20 eV. It stays above half of that from +0.43 to +1.38 eV. Within 1.5 eV of the Fermi level it is lowest (0.23) at +0.05 eV."]}, "run_times": {"this_property": ["Our DFT code, r²SCAN single point with density of states (13 atoms, 320 k-points, 1,800-point k-mesh for the density of states, spin-polarised): 84 s on 16 vCPUs (Intel Xeon)."]}}